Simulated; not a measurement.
{"film": "amorphous In–Zn oxide (In:Zn = 1:3)", "defect": "one added F", "method": "Plane-wave PAW DFT in our DFT code, at the one k-point (¼, ¼, ¼) and at the film's own fixed lattice. r²SCAN found the structures, with the middle of a smooth cutoff at 330 eV in the searches and then at 540 eV. HSE06, DD-PBE0 and HISS are single points at those structures, at 510 eV. DD-PBE0 has 1/ε∞ = 0.252 of exact exchange, by the film's calculated ε∞, and HISS is a double range-separated hybrid. An even number of electrons was relaxed without spin, and then tested for a lower magnetic state in r²SCAN, but not in the hybrids. \"HSE06, relaxed\" is no single point, but has each structure converged again in HSE06. At each charge DFT relaxed starting structures about the site. Where a first round of those gave a form of the wanted sort, with an even number of electrons, a learned potential proposed more. The lowest form of that sort was taken, which needn't be the lowest in the cell. Where hops were searched, it then settled, step by step, into any lower minimum that it reaches with its charge kept, either over less than 0.2 eV or, if that minimum is no hop away, by a way no higher than its lowest hop. The film wasn't annealed about it. Only the ion F⁻ was searched, between the film's atoms or in the place of an O that it pushes out. The first starts lay within about 3.5 Å of the chosen O, and were followed wherever they relaxed to. A formation energy has the Fermi level at the same method's conduction edge, counts F from ½F₂ at rest, and has Kumagai and Oba's correction for a charge's images. A site that has no such form, as one that traps nothing, has no value. Two sites that lead to one form count once. Each quantity is over the sites that have it in all the methods shown, if there are at least four, and a method that lacks over a fifth of its sites isn't shown. Any groups are by the metals about the defect's anion, or for a level or a filling about the O that was taken out.", "film's_making": "The film is modelled by 7 cubic, periodic and stoichiometric cells of 153 atoms, with no surface and no hydrogen of their own. A learned potential cooled each from a melt, at 30 K/ps from 1,900 to 700 K, at no pressure. Most compositions were cooled more slowly, but those like this one then tend to crystallise. 3 more of this film's cells were dropped for beginning to crystallise. r²SCAN relaxed the cells to zero pressure, though a cube keeps a shear stress of about 1 GPa, and aged them: it put a vacancy (neutral, and +2) or a proton at each O, or a hydride beside each metal atom, relaxed, undid that and relaxed again, and kept any form that was over 0.04 eV lower with no O–O or metal–metal bond. A wider search can still find lower ones. A sputtered or ALD film isn't made so, and its structure may differ.", "known_errors": {"levels": "At 30 sites of ten such defects in three compositions, r²SCAN's search was repeated with up to twice the starts and other random shakes. Of their 55 forms, 51 kept their energy within 0.05 eV. The other four differed by 0.3 to 0.5 eV (20 to 35% of r²SCAN's mean gap), two each way, so a search can miss a lower form. In cells four times as large, relaxed again in r²SCAN at the lower cutoff and with no new search, 55 formation energies moved by 0.13 eV, and 39 levels by 0.12 (root mean squares; both about 9% of that gap). Those of charged added O, of two holes and of two trapped electrons moved by up to 0.5. At the same structures, 16 r²SCAN levels differed in VASP by 0.04 eV, and 47 formation energies by 0.08 (root mean squares; 3 and 6% of that gap)."}, "lab_check": {"levels": "No energy or level of this defect in an amorphous film was compared with a measurement, so those and their trends with composition are unchecked. In crystals, the enthalpies of making ZnF₂ and GaF₃ from their metals' oxides and F₂, with O₂ given off, were compared with measured ones, at 298 K and with r²SCAN's harmonic modes. HSE06's were 2.5% off (0.05 eV for each F; a root mean square), within our bar of 0.2 eV, r²SCAN's and DD-PBE0's 3%, and HISS's 6%. HSE06's gap of amorphous InGaZnO₄ is 21% under measured ones, and DD-PBE0's and HISS's are 8 to 9% over."}, "density_g/cm³": 6.03, "sites": "14 in 7 cells, each an O that was chosen at random, apart from its cell's others", "of_which_had_their_hops_searched,_and_so_could_settle_lower": 14, "mean_gap_eV": {"r²SCAN": 0.94, "HSE06": 2.06, "DD-PBE0": 2.76, "HISS": 2.94, "HSE06, relaxed": 2.1}, "the formation energy at charge −1, in eV": {"sites": 12, "mean": {"r²SCAN": -2.82, "HSE06": -2.77, "DD-PBE0": -3.1, "HISS": -3.43, "HSE06, relaxed": -2.79}, "standard_deviation": {"r²SCAN": 0.17, "HSE06": 0.19, "DD-PBE0": 0.19, "HISS": 0.23, "HSE06, relaxed": 0.19}, "least": {"r²SCAN": -3.09, "HSE06": -3.11, "DD-PBE0": -3.44, "HISS": -3.95, "HSE06, relaxed": -3.13}, "most": {"r²SCAN": -2.52, "HSE06": -2.47, "DD-PBE0": -2.8, "HISS": -3.09, "HSE06, relaxed": -2.49}, "HSE06's_mean_by_the_metals": {"InZn2": "-2.84 at 4 sites", "Zn2": "-2.64 at 3 sites"}}}